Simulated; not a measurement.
{"formula": "Na2Ca3B5O8(SO4)2(OH)2Cl", "space_group": "C2/c", "property": "point defect", "of": {"defect": "O vacancy", "site": ["O", "8f", 0.22, 0.0338, 0.3891]}, "method": {"name": "HSE06 supercell at one k-point, with the atoms held where r²SCAN left them after a search in PBEsol, and corrected for its size", "program": "VASP 6.6.1, with our DFT code for the band gap and the permittivities, and pydefect 0.10.1 for the correction", "known_error": "Seven anion vacancies' levels were 0.5 eV from measured ones on average."}, "notes": ["Charges from +2 to 0 were calculated, in a supercell of 198 atoms whose images lie 10.1 Å apart. There, at one mean-value k-point, away from Γ, VASP relaxed ten defect structures with PBEsol, and then, with r²SCAN, the best at each charge that the defect held. A relaxation stops, often at its first step in the second functional, once it is predicted to gain under 4 meV more in the first or 8 meV in the second, and that gain is counted. One that runs out of steps may have up to 50 meV left. The size correction (after Kumagai and Oba) uses a static permittivity of 6.8 to 7.9 by axis. Of three sites it is on the one that is lowest at a charge of +2, by 0.81 and 1.00 eV in PBEsol. Its other charges were started only there, and on another site its levels may differ. Of the nine sites that O has, only three were calculated.", "Only the nearest neighbours are listed, so longer bonds may be left out.", "The remaining notes are on the crystal's structure and ground state.", "The gap in r²SCAN is typically 20 to 30% too narrow, by our tests."], "caution": "Some of these results are doubtful; see the notes after them.", "structure": {"cell": {"a": 10.088, "b": 7.825, "c": 18.704, "beta": 92.82}, "sites": [["Na", "8f", 0.157, 0.2775, 0.0764], ["Ca", "4e", 0, 0.3928, 0.25], ["Ca", "8f", 0.0879, 0.2595, 0.5975], ["H", "8f", 0.1523, 0.0551, 0.423], ["B", "4e", 0, 0.8067, 0.25], ["B", "8f", 0.1658, 0.0137, 0.8175], ["B", "8f", 0.2397, 0.2694, 0.7496], ["S", "8f", 0.1376, 0.477, 0.4223], ["Cl", "4a", 0, 0, 0], ["O", "8f", 0.0128, 0.4548, 0.3759], ["O", "8f", 0.0397, 0.1017, 0.8151], ["O", "8f", 0.1105, 0.3114, 0.7297], ["O", "8f", 0.1352, 0.345, 0.9499], ["O", "8f", 0.1383, 0.3542, 0.4809], ["O", "8f", 0.154, 0.1425, 0.2725], ["O", "8f", 0.22, 0.0338, 0.3891], ["O", "8f", 0.2291, 0.3709, 0.2096], ["O", "8f", 0.2471, 0.0446, 0.6223]], "relaxed_in": "r²SCAN", "starting_structure": "a calculated one from the Materials Project"}, "values": {"host_band_gap_eV": 7.51, "stable_charges": [2, 0], "further_charges_may_be_stable": true, "transition_levels": [{"charges": "+2/0", "above_valence_band_eV": 2.84, "below_conduction_band_eV": 4.67}]}, "ground_state": {"method": "r²SCAN", "program": "our DFT code", "energy_above_hull_meV_per_atom": 0, "magnetic_order": "none"}, "notes_on_the_results": {"notes": ["VASP then ran HSE06 on three of the defect's structures and on the perfect cell, with the atoms held. Those are the states that were stable in r²SCAN or might become so, and the hybrid hasn't tested any other charge. The valence-band top is the perfect cell's highest level, moved by r²SCAN's step from its k-point to the true top, and the gap of 7.5 eV is HSE06's by our DFT code.", "As the Fermi level rises through the gap, the defect's charge goes from +2 to 0. (+2/0) lies 2.84 eV above the valence-band top and 4.67 eV below the conduction-band bottom. It takes more than one electron at once (negative U), and there the charge +1 lies 1.55 eV higher. No negative state was found to be stable in the gap.", "Counting from the valence-band top, the study from r²SCAN's energies, in the same gap, has (+2/0) at 2.77 eV.", "At a charge of +2, one H atom nearby moves 1.6 Å away from the site, and then has 1 O at 1.06 Å. At a charge of 0, its nearest H (at first 0.97 Å away) moves about 0.65 Å inwards.", "No run was made at a negative charge, since the search stops where PBEsol shows no level of the defect's own for more electrons, so such a state isn't ruled out.", "The study in r²SCAN has these doubts, which the hybrid hasn't tested. With the Fermi level at the conduction-band bottom, Cl on O's site and a distant vacancy of Cl together cost 0.6 eV less, so there this vacancy may turn into such a pair.", "HSE06 often makes so wide a gap too narrow, by a few tenths of an eV or, in the widest, by over 2 eV, so levels may lie further from one edge or both than is given, and one just inside the true gap may be missed."]}, "run_times": {"this_property": ["Our DFT code, r²SCAN single point (66 atoms, 16 k-points): 10 s on 16 vCPUs (AMD EPYC).", "Our DFT code, HSE06 single point with band energies (66 atoms, 9 k-points, bands at 1 k-point): 3.3 min on 16 vCPUs (AMD EPYC).", "Our DFT code, r²SCAN single point with band energies (66 atoms, 30 k-points, bands at 4 k-points): 13 s on 16 vCPUs (AMD EPYC).", "Our DFT code, r²SCAN DFPT Γ-point phonons, permittivity and Born charges with their ground state (66 atoms, 16 k-points, further k-points of its own for the field's response): 4.1 min on 16 vCPUs (AMD EPYC).", "pydefect, finite-size charge corrections, 12 runs: 2 to 5 s each on 4 vCPUs, summing to 41 s.", "Its runs, timed or not, include those on the perfect crystal, and the semilocal search for the defect's structures."]}}